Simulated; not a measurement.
{"formula": "ScZrCd6", "space_group": "P-6m2", "property": "relaxed structure and formation energy", "method": {"name": "r²SCAN", "program": "dft", "known_error": "On alloys and other crystals with few anions or none in our tests, it missed measured formation enthalpies by 0.05 eV per atom and volumes by 1.5% on average. Its competing phases and elements may have used any of our builds. Put on one zero, their energies agreed within 0.13 meV per atom in nine of ten, but about one magnetic run in fifty ended in another state."}, "notes": ["A learned potential took the relaxation's first steps, and DFT finished it. No distortion of lower symmetry was looked for, except any that an order of spins or orbitals brings, so the crystal may be unstable against one.", "The hull is built from a list of measured and predicted phases of these elements, in the same method. Most of those were relaxed by a learned potential and then loosely by DFT, which in a few left the potential's cell as it was.", "In our tests the cohesive energies of 22 transition metals missed by 0.4 eV per atom on average, and a compound carries its elements' errors in proportion.", "The states at the Fermi level are averaged over about 0.1 eV.", "A label such as Cd1 counts that element's sites, in the structure's order.", "The formation energy is relative to hcp Sc (ferromagnetic in r²SCAN, unlike the real metal; the moments lower that metal by about 40 meV per Sc atom), ω-Zr (lower in r²SCAN than its usual form) and hcp Cd."], "values": {"formation_energy_eV_per_atom": -0.188, "energy_above_hull_meV_per_atom": 3, "cohesive_energy_eV_per_atom": 2.2, "band_gap_eV": 0.0, "states_at_fermi_level_per_eV_per_atom": 0.4, "unenhanced_sommerfeld_coefficient_mJ_per_K2_per_mol_of_atoms": 0.95, "density_g_per_cm3": 8.03, "volume_Å3_per_atom": 20.96, "magnetic_order": "none", "dimensions_of_bonding": 3, "is_polar": false, "nearest_neighbours_Å": {"Cd–Cd": 3.04, "Sc–Cd": 3.04, "Zr–Cd": 3.04}, "neighbours": {"Sc": "12 Cd (6 at 3.04 and 6 at 3.16 Å) [anticuboctahedron]", "Zr": "12 Cd (6 at 3.04 and 6 at 3.16 Å) [anticuboctahedron]", "Cd1": "8 Cd (4 at 3.04, 2 at 3.15 and 2 at 3.17 Å), 2 Zr at 3.04 Å and 2 Sc at 3.16 Å [anticuboctahedron]", "Cd2": "8 Cd (4 at 3.04 and 4 at 3.16 Å), 2 Sc at 3.04 Å and 2 Zr at 3.16 Å [anticuboctahedron]"}, "lowest_mixture_of_other_formulas": [{"formula": "ScCd3", "space_group": "P6_3/mmc", "share_of_atoms": 0.5, "formation_energy_eV_per_atom": -0.244, "structure_is_from": "the Materials Project"}, {"formula": "ZrCd3", "space_group": "P4/mmm", "share_of_atoms": 0.5, "formation_energy_eV_per_atom": -0.138}], "energy_above_that_mixture_meV_per_atom": 3}, "structure": {"cell": {"a": 6.314, "c": 4.858}, "sites": [["Sc", "1a", 0, 0, 0], ["Zr", "1d", "1/3", "2/3", 0.5], ["Cd", "3j", 0.5006, 0.4994, 0], ["Cd", "3k", 0.8334, 0.1666, 0.5]], "relaxed_in": "r²SCAN", "before_relaxation": {"source": "a guess, made by putting other elements into another crystal's structure, and relaxing or resizing it with learned potentials", "space_group": "Amm2", "cell": {"a": 4.861, "b": 6.37, "c": 10.776}, "sites": [["Sc", "2a", 0, 0, 0], ["Zr", "2b", 0.5, 0, 0.3176], ["Cd", "2a", 0, 0, 0.4899], ["Cd", "2b", 0.5, 0, 0.8245], ["Cd", "4d", 0, 0.243, 0.7441], ["Cd", "4e", 0.5, 0.2424, 0.5723]]}}, "notes_on_the_results": {"notes": ["The crystal's relaxation began in space group Amm2 with 8 atoms in the primitive cell, and ended within 0.03 Å of the higher symmetry of space group P-6m2.", "Another structure of this formula, one built by analogy with a form of ScMgCd₆, in space group Amm2, lies 1 meV per atom above the crystal, which counts as a tie, and has nearly the same volume.", "No lower state came from starting with parallel or opposed spins."]}, "run_times": {"relaxation_and_ground_state": ["The learned potential PET-MAD, first guess at the structure, which DFT may not use (8 atoms): 12 s on 4 vCPUs (AMD EPYC).", "r²SCAN single point, 6 runs (8 atoms): from 7 s (192 k-points, light settings) to 13 s (192 k-points, spin-polarised, light settings) on 4 vCPUs (AMD EPYC), summing to 61 s.", "r²SCAN single point, 3 runs (16 atoms, spin-polarised, light settings): from 19 s (126 k-points) to 28 s (96 k-points) on 16 vCPUs, summing to 72 s.", "r²SCAN relaxation, 2 runs (8 atoms): 23 s (252 k-points, 6 steps) and 26 s (480 k-points, 5 steps) on 16 vCPUs (Intel Xeon).", "r²SCAN single point with band energies (8 atoms, 280 k-points, bands at 218 k-points): 10 s on 16 vCPUs (AMD EPYC).", "Together these used 40 vCPU-minutes."]}}